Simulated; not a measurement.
{"material": "A free film of β (C2/m) Ga2O3 with (010) faces, 10 layers of cations thick, at its crystal's own lattice, with 3 × (O added as a peroxide) on each face of the cell", "series": ["A free film of β (C2/m) Ga2O3 with (010) faces, 10 layers of cations thick, at its crystal's own lattice, with both faces ended alike. What changes is the ending."], "method": "Plane-wave PAW DFT in VASP 6.6.1, with static nuclei and a 600 eV cutoff, on a neutral periodic film of Ga40O66 with 14 Å of vacuum and a dipole correction. It was cut from the crystal's r²SCAN+rVV10 structure (indexed on a cell of 12.246, 3.042 and 5.813 Å at 90.0°, 103.8° and 90.0°), with a face of 5.813 × 12.242 Å at 76.3°. Energies are on a 3×1 k-mesh that is shifted off Γ. There is no vibrational energy, substrate or electrode. The learned potential PET-MAD, with an electrostatic term of ours, relaxed 1380 arrangements of a face on 4 cuts of the crystal, with the inside held, and then 95 whole films. With its steps, r²SCAN+rVV10 relaxed 6 structures, and this is the lowest that keeps the phase. The others ended +0.01, +0.16, +0.91, +0.97 and +1.06 eV from it. No larger cell was searched, and no other phase unless the film fell into it. Every atom was free, with no symmetry. The other functionals' values are single points on that structure and on its crystal's. By our own marks, a film keeps its phase if at most a twentieth of its middle layers' bonds break, as few are new, and as vectors they lie within 0.35 Å of the crystal's on average. A bond that moves by over 1.2 Å counts as broken.", "known_errors": ["We have no measured energy for this sort of ending.", "The crystals' ionisation energies in HSE06, one-shot or self-consistent, against 9 from photoemission on oxides and GaN: 7% off on average (our mark is 10%), and 3 are too large in size; the changes between them are 71% off (mark 50%), and 24 of 27 go the right way. This missed our marks.", "A search with twice the effort, from another seed, found a lower form, by over 0.02 J/m², in 3 of 34 films with an ending or moved ions that keep their phase. The largest gain was 0.09 J/m², or 8% of their mean surface energy.", "The records give the forms so found, but a film with no such start may have missed as much.", "In PBEsol, Quantum ESPRESSO's energies for each area differ from VASP's by 1.1% on average, in 82 of our bare films.", "On average over the 11 of our bare Ga2O3 films that had both, one-shot HSE06 differs from self-consistent HSE06 by 0.3% in the energy for each area, +0.09 eV (+1.2%) in the ionisation energy and +0.02 eV (+0.5%) in the gap."], "thickness_at_the_crystal's_density_nm": 1.52, "r²SCAN+rVV10_phase": "Of the 120 bonds that its middle has as cut, it has broken 0, and it has made 0 new. As vectors they lie 0.08 Å from the crystal's. The coordination there is 4.9. So it keeps its phase.", "energies": {"about": "The film's energy over that of its crystal and the gases, for the area of its two faces, so it's their mean. The cell takes up 3 O2, as free molecules at 0 K.", "surface_energy_J_per_m2": {"r²SCAN+rVV10": 2.077, "r²SCAN": 1.909, "PBEsol": 1.657, "LDA": 1.695, "spread_as_percent_of_the_main_value": 20}, "the_compound's_usual_phase": "β (C2/m)", "the_film's_energy_over_that_phase's_crystal_and_the_gases_meV_per_cation": {"r²SCAN+rVV10": 448.2, "r²SCAN": 411.9, "PBEsol": 357.6, "LDA": 365.8}, "coverage": "4.34 × (O added as a peroxide) per nm²", "energy_of_the_change_from_the_bare_film_eV": {"for": "each (O added as a peroxide)", "r²SCAN+rVV10": 0.427, "r²SCAN": 0.549, "PBEsol": 0.426, "LDA": 0.111, "methods_agree_on_the_sign": "yes"}}, "r²SCAN+rVV10_stress": {"about": "The film's stress beyond its crystal's, as the mean of its two faces. It's positive where a face would shrink, and x is along the cell's first axis.", "surface_stress_N_per_m": {"xx": 2.32, "yy": -0.64, "xy": 0.21}}, "levels_eV": {"the_top's_vacuum_over_the_bottom's": {"r²SCAN+rVV10": 0.0, "r²SCAN": 0.0, "PBEsol": 0.0, "LDA": 0.0}, "a_triplet's_energy_over_this_state_in_r²SCAN+rVV10": "about 3.3. "}, "r²SCAN+rVV10_structure": {"about": "Coordinations are Hoppe's effective ones, with their weighted bond lengths. An anion's charge is Bader's, with its hydrogens'. A face's anions are those down to 1.2 Å under its outer layer of cations.", "space_group_within_0.05_A": "P-1", "its_cut_leaves_two_like_faces": true, "the_crystal": {"coordination": 4.9, "bond_A": 1.931, "bader_charge_e": 1.95, "anions": ["4 O on 3 cations at 1.89 Å, -1.30 e", "2 O on 4 cations at 2.01 Å, -1.30 e"]}, "layers_of_cations_from_the_top": {"coordination": [4.0, 4.7, 4.7, 4.9, 4.9, 4.9, 4.9, 4.8, 4.7, 4.0], "bond_A": [1.882, 1.925, 1.922, 1.928, 1.929, 1.929, 1.928, 1.922, 1.925, 1.882], "bader_charge_e": [1.89, 1.94, 1.96, 1.96, 1.96, 1.96, 1.96, 1.96, 1.94, 1.89]}, "spacings_between_them_A": [1.572, 1.514, 1.534, 1.52, 1.522, 1.52, 1.534, 1.513, 1.572], "their_changes_from_the_crystal's_percent": [3.3, -0.4, 0.9, -0.1, 0.0, -0.1, 0.9, -0.5, 3.3], "each_face's_anions_and_any_foreign_ones_inside": {"top": ["1 O on 2 cations at 1.79 Å, -1.20 e", "2 O on 3 cations at 1.93 Å, -1.25 e", "2 O of a peroxide on 1 cation at 1.86 Å, -0.57 e", "4 O of a peroxide on 2 cations at 2.01 Å, -0.70 e"], "bottom": ["1 O on 2 cations at 1.79 Å, -1.20 e", "2 O on 3 cations at 1.93 Å, -1.25 e", "2 O of a peroxide on 1 cation at 1.86 Å, -0.57 e", "4 O of a peroxide on 2 cations at 2.01 Å, -0.70 e"]}, "cell_A": [[5.813, 0.0, 0.0], [2.898, 11.894, 0.0], [0.0, 0.0, 29.8]], "fractional_positions": {"O": "0.4164 0.5563 0.7646; 0.8633 0.7515 0.7618; 0.0256 0.0848 0.7606; 0.9884 0.4272 0.7580; 0.8629 0.6542 0.7324; 0.1085 0.3251 0.7323; 0.0475 0.9870 0.7308; 0.6175 0.3197 0.7264; 0.5627 0.9927 0.7194; 0.2395 0.4940 0.6811; 0.7382 0.5067 0.6803; 0.6008 0.8155 0.6789; 0.0676 0.8349 0.6780; 0.3529 0.1812 0.6756; 0.8822 0.1626 0.6708; 0.2584 0.9977 0.6319; 0.9060 0.6706 0.6269; 0.5450 0.3423 0.6269; 0.0952 0.3291 0.6268; 0.4450 0.6608 0.6260; 0.7328 0.9967 0.6248; 0.7589 0.4972 0.5771; 0.6191 0.8231 0.5770; 0.3885 0.1731 0.5765; 0.2381 0.5026 0.5758; 0.0703 0.8335 0.5758; 0.9430 0.1629 0.5752; 0.2694 0.9939 0.5276; 0.5547 0.3346 0.5257; 0.8911 0.6720 0.5251; 0.1108 0.3254 0.5251; 0.7455 0.0014 0.5244; 0.4426 0.6638 0.5243; 0.0661 0.8327 0.4756; 0.7631 0.4951 0.4755; 0.3976 0.1711 0.4748; 0.6175 0.8245 0.4747; 0.9538 0.1619 0.4742; 0.2392 0.5027 0.4723; 0.5655 0.3336 0.4247; 0.2705 0.9939 0.4241; 0.4385 0.6629 0.4241; 0.1199 0.3235 0.4234; 0.8897 0.6734 0.4229; 0.7496 0.9993 0.4229; 0.7759 0.4997 0.3751; 0.0640 0.8357 0.3739; 0.4133 0.1674 0.3732; 0.9634 0.1542 0.3730; 0.6029 0.8259 0.3730; 0.2504 0.4987 0.3680; 0.6266 0.3338 0.3292; 0.1557 0.3153 0.3244; 0.4411 0.6616 0.3219; 0.9079 0.6809 0.3211; 0.7707 0.9897 0.3196; 0.2694 0.0025 0.3188; 0.9460 0.5038 0.2805; 0.8917 0.1767 0.2736; 0.4615 0.5094 0.2692; 0.4006 0.1713 0.2676; 0.6464 0.8422 0.2676; 0.5207 0.0692 0.2419; 0.4835 0.4116 0.2394; 0.6462 0.7449 0.2381; 0.0929 0.9399 0.2354", "Ga": "0.1453 0.5458 0.7389; 0.6598 0.4619 0.7374; 0.9199 0.2154 0.7271; 0.8305 0.8730 0.7227; 0.3058 0.9263 0.6887; 0.3571 0.3328 0.6788; 0.6466 0.0831 0.6757; 0.6730 0.6621 0.6720; 0.7881 0.4134 0.6294; 0.2159 0.5811 0.6289; 0.1367 0.1600 0.6277; 0.8675 0.8380 0.6259; 0.3067 0.9106 0.5805; 0.3373 0.3404 0.5762; 0.7024 0.0895 0.5752; 0.6536 0.6579 0.5741; 0.7961 0.4074 0.5266; 0.8525 0.8397 0.5258; 0.1615 0.1562 0.5255; 0.2046 0.5883 0.5240; 0.3041 0.9083 0.4759; 0.3469 0.3403 0.4744; 0.6562 0.6568 0.4741; 0.7123 0.0891 0.4733; 0.8552 0.8386 0.4258; 0.8060 0.4070 0.4247; 0.1711 0.1562 0.4238; 0.2021 0.5858 0.4194; 0.6414 0.6585 0.3740; 0.3718 0.3365 0.3722; 0.2931 0.9154 0.3710; 0.7205 0.0831 0.3705; 0.8361 0.8343 0.3280; 0.8620 0.4134 0.3242; 0.1516 0.1637 0.3212; 0.2030 0.5701 0.3112; 0.6782 0.6234 0.2772; 0.5893 0.2809 0.2728; 0.8494 0.0344 0.2626; 0.3640 0.9506 0.2611"}}, "run_times": ["a crystal's r²SCAN+rVV10 relaxation in VASP, with steps from PET-MAD (10 atoms): 616 s on 16 vCPUs (AMD EPYC).", "a search of the faces with the learned potential PET-MAD, 11 runs (100 to 106 atoms): 239 to 1,573 s each on 16 vCPUs (AMD EPYC, Intel Xeon).", "a film's r²SCAN+rVV10 relaxation in VASP, with steps from PET-MAD, 14 runs (100 to 106 atoms): 1,239 to 4,405 s each on 32 vCPUs (AMD EPYC, Intel Xeon).", "relaxations with the learned potential PET-MAD, 5 runs (100 to 106 atoms): 37 to 71 s each on 8 vCPUs (AMD EPYC, Intel Xeon).", "a film's single points in VASP, in r²SCAN+rVV10, r²SCAN, PBEsol and the LDA, with Bader's charges by critic2, 2 runs (100 to 106 atoms): 3,242 to 3,670 s each on 32 vCPUs (AMD EPYC).", "a film's r²SCAN+rVV10 single point in VASP, as a triplet (106 atoms): 6,987 s on 32 vCPUs (AMD EPYC).", "a crystal's single points in VASP, in r²SCAN+rVV10, r²SCAN, PBEsol and the LDA, with Bader's charges by critic2 (10 atoms): 716 s on 8 vCPUs (AMD EPYC).", "a crystal's single points in VASP, in r²SCAN+rVV10, r²SCAN, PBEsol and the LDA, with Bader's charges by critic2 (10 atoms): 281 s on 16 vCPUs (Intel Xeon).", "a molecule's r²SCAN+rVV10 relaxation in VASP, with steps from PET-MAD, and its single points in the other functionals (2 atoms): 832 s on 16 vCPUs (AMD EPYC).", "a crystal's one-shot HSE06 single point in VASP, after one in r²SCAN+rVV10, 2 runs (10 atoms): 464 to 1,780 s each on 16 vCPUs (AMD EPYC)."]}